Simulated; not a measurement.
{"material": "amorphous W₆₈Si₃₂", "family": "amorphous metals", "design": {"base": "W", "second": "Si", "second_percent": 32, "third": null, "third_percent": 0, "fourth": null, "fourth_percent": 0}, "nominal_atomic_percent": {"Si": 32.0, "W": 68.0}, "method": "One cell of this glass, which learned potentials quenched from the melt and DFT then relaxed. One cell's values scatter about the glass's. So fast a quench leaves more disorder than a real glass has, and the composition may really crystallise or unmix. VASP then calculated the cells in r²SCAN at one k-point, without spin. A cell counts as relaxed if no force is over 0.15 eV/Å. For the moduli, our DFT code relaxed the atoms of this cell further, to a tolerance of 0.01 eV/Å, in r²SCAN at one k-point, at VASP's volume and with spin treated as in VASP. No atom moved by more than 0.03 Å. Our DFT code then relaxed the atoms again under each of six strains, at ±1%. A cell gives no moduli if an atom then moves by over 0.15 Å. One k-point is coarse for a metal, so a finer mesh could move the moduli either way. The moduli are Voigt's averages, an upper bound. Neighbours are counted within the mean of their solid-angle shells, and their means are over the atoms. The mean bond length averages each kind of bond's median. The formation energy is from the elements' crystals and molecules, whose runs had their own cutoff and k-meshes, with no correction.", "check_against_measurements": {"summary": "Against measurements on amorphous metals, this method's mean error, and its root-mean-square error in a change, were: density 3% high and 9% (31 cases); Young's modulus 9% low and 17% (58 cases, and 2 with no value). Over amorphous materials of all sorts, they were 1% high and 2% for 50 bond lengths, and 1% high and 13% for 53 coordination numbers. No formation energy or thermal conductivity was compared. Magnetisations were compared almost only for alloys rich in Fe, Co and Ni. The spins start parallel, so a dilute alloy can keep a moment here and really be no ferromagnet, as Co₄₅Y₅₅ did, with 0.12 T. Moduli for which DFT relaxed the atoms under strain, as here, weren't compared with measurements. In those that were, a learned potential proposed how the atoms shift, which relaxes them less fully, and so gives stiffer values. So this record's method is probably further below measured moduli, on average, than that comparison shows.", "properties": {"density": {"bar": "missed, with an error in a change of 9%, against a bar of 5.5% and 80% for predicting no change", "least_change_taken_as_resolved": "10%"}, "Young's modulus": {"bar": "unchecked", "least_change_taken_as_resolved": "22%"}}}, "atoms_in_the_cell": {"Si": 32, "W": 68}, "density_g_per_cm3": 14.702, "youngs_modulus_gpa": 215.257, "mean_coordination": 12.14, "mean_bond_length_angstrom": 2.786, "formation_energy_ev_per_atom": 0.159, "bulk_modulus_gpa": 253.512, "shear_modulus_gpa": 79.227, "failures": [], "structure_from_the_learned_potential": {"cubic_cell_side_angstrom": 11.491, "positions_angstrom": {"Si": [[10.335, 5.414, 8.704], [3.668, 7.461, 6.466], [0.596, 5.995, 4.206], [3.424, 9.401, 9.874], [9.771, 4.406, 4.043], [8.854, 1.714, 7.766], [7.102, 5.805, 1.444], [1.548, 9.392, 2.759], [4.07, 3.375, 6.478], [0.945, 11.199, 7.201], [10.759, 2.788, 0.369], [4.683, 8.961, 3.516], [11.105, 9.298, 6.012], [6.389, 1.995, 2.841], [1.243, 2.782, 2.07], [3.461, 5.246, 2.953], [1.112, 6.835, 8.671], [0.808, 0.764, 4.418], [3.618, 0.188, 3.638], [6.423, 2.026, 9.44], [10.959, 10.918, 2.713], [10.382, 7.148, 1.621], [7.033, 3.854, 11.221], [7.619, 5.25, 5.176], [4.142, 5.424, 10.567], [3.619, 2.048, 1.18], [1.564, 10.844, 11.117], [8.49, 8.738, 6.575], [8.156, 11.338, 9.306], [8.854, 6.869, 9.715], [6.565, 8.347, 2.014], [7.351, 11.422, 4.231]], "W": [[1.741, 0.311, 1.979], [6.131, 1.625, 0.471], [6.796, 3.092, 6.796], [0.155, 9.177, 0.764], [1.464, 6.836, 1.729], [9.49, 3.992, 6.577], [10.512, 0.183, 0.356], [5.257, 4.055, 1.469], [5.4, 5.679, 6.424], [5.858, 10.847, 2.346], [3.013, 5.328, 8.147], [2.724, 7.527, 3.852], [4.881, 7.402, 8.838], [1.517, 1.919, 11.017], [7.396, 10.667, 0.041], [8.288, 3.548, 2.063], [2.538, 4.469, 0.799], [1.069, 4.65, 10.1], [11.285, 0.558, 9.346], [3.236, 9.774, 7.333], [0.517, 4.881, 6.923], [10.773, 3.044, 9.095], [10.55, 2.038, 3.14], [5.643, 6.566, 3.778], [8.636, 1.94, 10.759], [8.578, 6.652, 3.191], [11.156, 4.753, 1.937], [1.256, 7.507, 6.29], [4.211, 11.434, 11.341], [3.878, 2.872, 10.157], [9.887, 10.641, 7.624], [9.815, 6.66, 5.588], [9.873, 9.557, 10.247], [4.481, 6.798, 1.296], [5.98, 8.4, 6.634], [2.715, 1.115, 6.024], [5.607, 3.93, 4.24], [1.839, 2.662, 8.03], [7.527, 8.822, 8.967], [9.444, 4.902, 11.314], [2.693, 0.296, 9.074], [3.341, 9.188, 1.133], [8.55, 0.796, 2.04], [1.933, 10.058, 5.073], [5.537, 10.546, 8.788], [10.326, 7.848, 7.981], [3.239, 2.777, 3.619], [11.078, 1.814, 6.478], [5.576, 8.781, 11.186], [7.378, 8.902, 4.393], [4.951, 10.517, 5.518], [4.759, 1.356, 7.758], [8.878, 9.586, 2.235], [7.678, 6.228, 7.587], [5.418, 1.478, 5.024], [8.354, 7.934, 0.328], [2.94, 5.254, 5.322], [10.966, 8.426, 3.735], [8.361, 2.286, 4.774], [0.853, 3.416, 4.719], [9.748, 11.183, 4.872], [2.447, 7.275, 10.76], [11.143, 7.032, 10.703], [0.92, 9.324, 9.097], [6.596, 6.214, 10.498], [5.5, 4.401, 8.707], [8.177, 4.04, 9.01], [7.276, 11.275, 6.798]]}}, "structure_relaxed_by_dft": {"cubic_cell_side_angstrom": 11.481, "positions_angstrom": {"Si": [[10.32, 5.414, 8.741], [3.571, 7.341, 6.639], [0.588, 6.069, 4.254], [3.41, 9.296, 9.841], [9.759, 4.377, 4.078], [8.889, 1.68, 7.719], [7.164, 5.81, 1.46], [1.631, 9.372, 2.798], [4.14, 3.343, 6.421], [1.024, 11.135, 7.324], [10.673, 2.784, 0.335], [4.715, 8.876, 3.229], [10.909, 9.242, 6.028], [6.387, 1.991, 2.844], [1.277, 2.778, 2.074], [3.505, 5.336, 3.043], [1.136, 6.866, 8.677], [1.193, 1.188, 4.18], [3.517, 0.204, 3.672], [6.36, 2.096, 9.462], [11.067, 10.91, 2.842], [10.428, 7.1, 1.634], [7.184, 3.841, 11.271], [7.639, 5.222, 5.215], [4.123, 5.393, 10.575], [3.634, 2.073, 1.137], [1.577, 10.859, 11.072], [8.414, 8.729, 6.61], [7.87, 11.322, 9.151], [8.773, 6.807, 9.693], [6.721, 8.341, 2.0], [7.308, 11.37, 4.122]], "W": [[1.78, 0.289, 1.939], [6.156, 1.666, 0.471], [6.797, 3.037, 6.78], [0.199, 9.164, 0.798], [1.509, 6.859, 1.87], [9.509, 3.952, 6.567], [10.611, 0.219, 0.45], [5.313, 4.056, 1.426], [5.369, 5.669, 6.399], [5.808, 10.868, 2.2], [2.975, 5.265, 8.176], [2.782, 7.638, 4.075], [4.887, 7.313, 8.868], [1.474, 1.954, 11.024], [7.476, 10.634, 0.056], [8.315, 3.56, 2.134], [2.537, 4.528, 0.901], [1.053, 4.664, 10.16], [11.355, 0.572, 9.329], [3.168, 9.708, 7.225], [0.47, 4.88, 6.965], [10.782, 3.051, 9.064], [10.556, 2.026, 3.08], [5.754, 6.568, 3.75], [8.625, 1.774, 10.593], [8.661, 6.558, 3.219], [11.157, 4.696, 1.951], [1.184, 7.586, 6.334], [4.259, 11.364, 11.307], [3.838, 2.863, 10.133], [9.821, 10.64, 7.681], [9.752, 6.714, 5.594], [9.834, 9.809, 10.27], [4.549, 6.828, 1.325], [5.925, 8.349, 6.603], [2.753, 1.155, 6.067], [5.653, 3.939, 4.203], [1.797, 2.641, 8.025], [7.459, 8.771, 8.997], [9.513, 4.944, 11.3], [2.787, 0.309, 9.085], [3.3, 9.176, 1.094], [8.549, 0.782, 2.032], [1.513, 10.334, 5.009], [5.428, 10.452, 8.684], [10.274, 7.869, 8.041], [3.285, 2.83, 3.61], [11.096, 1.584, 6.296], [5.649, 8.785, 11.187], [7.381, 8.915, 4.402], [4.768, 10.327, 5.273], [4.779, 1.343, 7.742], [8.975, 9.572, 2.25], [7.645, 6.192, 7.556], [5.387, 1.373, 4.996], [8.434, 7.939, 0.319], [2.8, 5.148, 5.391], [10.959, 8.42, 3.754], [8.357, 2.208, 4.742], [0.687, 3.559, 4.716], [9.7, 11.181, 4.89], [2.382, 7.213, 10.819], [11.1, 7.083, 10.655], [0.873, 9.335, 9.177], [6.544, 6.162, 10.57], [5.511, 4.405, 8.677], [8.156, 4.014, 8.984], [7.215, 11.274, 6.669]]}}, "run_times": ["tight r²SCAN relaxation in our DFT code, 6 runs (100 atoms): 22 to 77 s each on 16 vCPUs (AMD EPYC, Intel Xeon).", "r²SCAN relaxations in our DFT code at a strain of each sign, 15 runs (100 atoms): 37 to 186 s each on 16 vCPUs (AMD EPYC, Intel Xeon)."]}